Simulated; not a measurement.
{"film": "amorphous Ga–Zn oxide (Ga:Zn = 1:1)", "defect": "one or two trapped holes", "series": "Trapped holes in amorphous Ga–Zn oxide (Ga:Zn = 1:1), from site to site", "method": "Plane-wave PAW DFT in our DFT code, at the one k-point (¼, ¼, ¼) and at the film's own fixed lattice. r²SCAN found the structures, with the middle of a smooth cutoff at 330 eV in the searches and then at 540 eV. HSE06, DD-PBE0 and HISS are single points at those structures, at 510 eV. DD-PBE0 has 1/ε∞ = 0.306 of exact exchange, by the film's calculated ε∞, and HISS is a double range-separated hybrid. An even number of electrons was relaxed without spin, and then tested for a lower magnetic state in r²SCAN, but not in the hybrids. \"HSE06, relaxed\" is no single point, but has each structure converged again in HSE06. At each charge DFT relaxed starting structures about the site. Where a first round of those gave a form of the wanted sort, with an even number of electrons, a learned potential proposed more. The lowest form of that sort was taken, which needn't be the lowest in the cell. Where hops were searched, it then settled, step by step, into any lower minimum that it reaches with its charge kept, either over less than 0.2 eV or, if that minimum is no hop away, by a way no higher than its lowest hop. The film wasn't annealed about it. No atom comes or goes, and charge 0 is the perfect film. At +2 two O are bonded, as a peroxide. The first starts lay within about 3.5 Å of the chosen O, and were followed wherever they relaxed to. At +1 one hole is trapped, within 4.2 Å of the chosen O, and may lie on other atoms. A single hole counts as trapped if two atoms have at least 0.45 of its spin in r²SCAN, by Hirshfeld's moments. r²SCAN tends to spread a hole, and to distort the film too little about it. It may find none where a hybrid would, and the hybrids' single points may bind one too weakly. That, or a missed form, would make the correlation energy U too low. So a hole was also relaxed in HSE06 directly, with the metals pushed back from one O near the defect, and the spin set there. It began from r²SCAN's lowest minimum, or from the form with no hole, and r²SCAN's starts may include its result. In \"HSE06, relaxed\", levels and comparisons between sites take the lower of the two forms, unless that hole went over 4.2 Å away. Where it's over 0.1 eV the lower, those comparisons leave out the other methods' values that involve this charge, as a film's means always do. They leave out those values in every method where HSE06's hole didn't stay at the defect, and r²SCAN's lies over 0.2 eV above one that spread or went elsewhere. A formation energy has the Fermi level at the same method's conduction edge and has Kumagai and Oba's correction for a charge's images. A level (q/q′) is the Fermi level at which those charges' lowest forms tie. Unless they say otherwise, levels are counted from the same method's conduction edge in the perfect cell, with its atoms at rest, so a positive one is in the band. The valence edge is that cell's highest filled level, and a level under it means that the holes would rather be in the band. Two charges' forms may lie at different places, and what is calculated from both then includes the energy of that move. The edges are from a 2×2×2 mesh through Γ. Electrons that spread over more than a quarter of the atoms are the band's, and give no value. Atoms' charges and spins, lengths and harmonic wavenumbers are r²SCAN's, the last with all but the defect's own atoms held. A free energy adds the ideal gases, those atoms' modes and an O₂'s spin states, less the chosen O's three modes for each O of the film that those atoms include or replace, and no other change in the film's vibrations or edges. To see whether the glass itself had relaxed, each of r²SCAN's forms was undone and relaxed, which can miss a gain. A form one hop away wasn't, and may include one. It's the end of a hop that was recorded, and others may end lower. In, Ga and Zn count as bonded to O, F or N within 2.65, 2.35 and 2.5 Å, and to Cl within 0.35 more. Two anions are bonded within 2.1 Å, or 2.3 with Cl. A metal's count of O leaves out an added O₂. Its bond to O is broken or made if it passes that length by 0.15 Å on both sides. Coordinates are in Å from the middle of the defect's anions, or from the O that has most of a lone hole, as are a form's distances to the chosen site and to other forms. The film's change leaves out any atom that is added or taken out, with its bonds.", "film's_making": "The film is modelled by 8 cubic, periodic and stoichiometric cells of 162 atoms, with no surface and no hydrogen of their own. A learned potential cooled each from a melt, at 10 K/ps from 1,900 to 700 K, at no pressure. r²SCAN relaxed the cells to zero pressure, though a cube keeps a shear stress of about 1 GPa, and aged them: it put a vacancy (neutral, and +2) or a proton at each O, or a hydride beside each metal atom, relaxed, undid that and relaxed again, and kept any form that was over 0.04 eV lower with no O–O or metal–metal bond. A wider search can still find lower ones. A sputtered or ALD film isn't made so, and its structure may differ.", "known_errors": "At 30 sites of ten such defects in three compositions, r²SCAN's search was repeated with up to twice the starts and other random shakes. Of their 55 forms, 51 kept their energy within 0.05 eV. The other four differed by 0.3 to 0.5 eV (20 to 35% of r²SCAN's mean gap), two each way, so a search can miss a lower form. In cells four times as large, relaxed again in r²SCAN at the lower cutoff and with no new search, 55 formation energies moved by 0.13 eV, and 39 levels by 0.12 (root mean squares; both about 9% of that gap). Those of charged added O, of two holes and of two trapped electrons moved by up to 0.5. One lone hole spread further there. At the same structures, 16 r²SCAN levels differed in VASP by 0.04 eV, and 47 formation energies by 0.08 (root mean squares; 3 and 6% of that gap). From each method's conduction edge, 27 two-electron levels of added O, and of N, F or Cl in an O's place, lay on average 0.60 eV higher in r²SCAN than in the RPA with G₀W₀'s edge, and 0.42 higher in HSE06 (20 and 14% of G₀W₀'s gap). DD-PBE0's and HISS's differed from the RPA's by 2 and 4% of it (root mean squares).", "lab_check": "No energy or level of this defect in an amorphous film was compared with a measurement, so those and their trends with composition are unchecked. We found no sound measured energy of a peroxide of In, Ga or Zn. In crystals, the enthalpies of making Li₂O₂, SrO₂ and BaO₂ from their metals' oxides and O₂ were compared with measured ones, at 298 K and with r²SCAN's harmonic modes. HSE06's were too high by 0.29 eV for each added O (a root mean square; 49% of their size), which misses our bar of 0.2 eV, DD-PBE0's by 49%, HISS's by 41% and r²SCAN's by 27%. HSE06's changes between metals were off by 17% of the measured changes, within our bar of 50%. In crystalline β-Ga₂O₃ a spin resonance is put down to a hole that traps itself on one O, though that is disputed. r²SCAN's search found none there, which is a miss. HSE06's direct relaxation was added after that, and so doesn't count, but traps one, with its level 0.14 eV (3% of the gap) over the valence edge. HSE06's gap of amorphous InGaZnO₄ is 21% under measured ones, and DD-PBE0's and HISS's are 8 to 9% over.", "cell": {"atoms": "Ga36 Zn36 O90", "side_Å": 12.65, "film's_density_g/cm³": 5.17}, "site": "cell 8, site 89, an O that was chosen for having the largest share of its cell's highest filled level in r²SCAN", "that_O_in_the_perfect_film": {"its_metals_(and_how_many_O_each_has)": "Zn at 1.86 Å (5 O), Ga at 1.97 Å (5 O), Zn at 2.01 Å (5 O), Zn at 2.01 Å (5 O)", "Bader_charge_e": -1.3, "electron's_potential_energy_over_the_mean_at_O_eV": 0.94, "atoms_within_3.5_Å_of_it_xyz": "O 0.00 0.00 0.00; Zn -0.26 0.11 1.84; Ga 1.24 1.48 -0.38; Zn 1.21 -1.40 -0.78; Zn -1.20 0.20 -1.60; O 2.36 0.14 -1.09; O 0.00 1.98 -1.80; O 0.86 2.09 1.42; O -0.32 -1.61 -2.27; O -2.75 0.34 -0.46; O 1.05 -2.61 0.73; O -1.72 1.34 2.41; Ga -0.55 -2.99 1.47; Zn -3.12 -1.46 -0.06; O -1.30 -1.83 2.67"}, "cell's_gap_eV": {"r²SCAN": 1.34, "HSE06": 2.56, "DD-PBE0": 3.82, "HISS": 3.46, "HSE06, relaxed": 2.6}, "calculated_static_permittivity_in_the_correction": 10.8, "charges": [{"charge": "+2", "starting_structures": "44, of which 4 shared their charge with a band, or had no bond to hold it", "it_is": "a peroxide ion", "bonds": ["O–O at 1.503 Å"], "its_anions": [{"atom": "O", "its_metals_(and_how_many_O_each_has)": "Zn at 2.00 Å (5 O), Zn at 2.07 Å (4 O)", "Bader_charge_e": -0.7}, {"atom": "O", "its_metals_(and_how_many_O_each_has)": "Zn at 1.94 Å (4 O), Zn at 1.95 Å (4 O)", "Bader_charge_e": -0.7}], "from_the_chosen_site_Å": 1.77, "film's_change": {"furthest_move": "O by 1.03 Å", "move_over_0.5_Å": "3 O and 3 Zn", "bonds_broken": "1 Ga–O and 2 Zn–O", "bonds_made": "3 Zn–O"}, "atoms_within_3.5_Å_xyz": "O 0.74 -0.11 0.02; O -0.74 0.11 -0.02; Zn 0.85 0.09 -2.04; Zn -1.47 -1.69 0.09; Zn -1.30 1.52 1.20; Zn 1.45 -0.06 1.89; O 0.08 1.22 2.59; O 1.78 1.87 -1.72; O -0.17 -3.12 0.18; O 1.54 -1.81 -2.22; O 0.28 -1.84 2.75; O -0.34 3.25 0.63; Zn 0.34 3.11 -1.20; O 2.58 1.81 1.43; O -2.33 -1.81 -1.82", "its_own_atoms'_wavenumbers_cm⁻¹": [836, 525, 448, 270, 231, 198], "formation_energy_eV": {"r²SCAN": 3.1, "HSE06": 3.59, "DD-PBE0": 4.65, "HISS": 4.44, "HSE06, relaxed": 3.6}, "of_which_the_images'_correction_in_r²SCAN_eV": 0.48}, {"charge": "+1", "starting_structures": "11", "atoms_with_at_least_0.1_of_the_hole's_spin": [{"atom": "O", "its_metals_(and_how_many_O_each_has)": "Zn at 1.89 Å (5 O), Zn at 2.04 Å (5 O), Zn at 2.10 Å (5 O), Ga at 2.11 Å (5 O)", "Bader_charge_e": -1.06, "spin": 0.4}, {"atom": "O", "its_metals_(and_how_many_O_each_has)": "Zn at 1.90 Å (4 O), Zn at 1.91 Å (4 O), Zn at 1.97 Å (5 O)", "Bader_charge_e": -1.12, "spin": 0.26, "from_the_first_Å": 2.53}], "from_the_chosen_site_Å": 0.14, "film's_change": {"furthest_move": "Zn by 0.71 Å", "move_over_0.5_Å": "1 Zn", "bonds_broken": "1 Zn–O", "bonds_made": "1 Zn–O"}, "atoms_within_3.5_Å_xyz": "O 0.00 0.00 0.00; Zn -0.19 0.15 1.88; Zn 1.32 -1.35 -0.78; Zn -1.10 0.26 -1.77; Ga 1.31 1.61 -0.36; O -2.47 0.41 -0.36; O 2.37 0.23 -1.00; O 0.09 2.03 -1.77; O 0.94 2.10 1.45; O -0.19 -1.57 -2.26; O 1.16 -2.45 0.76; Ga -0.46 -2.81 1.50; O -1.63 1.39 2.45; Zn -3.03 -1.38 -0.03; O -1.75 -2.87 0.12; O -1.25 -1.65 2.69", "formation_energy_eV": {"r²SCAN": 1.42, "HSE06": 2.09, "DD-PBE0": 2.7, "HISS": 2.67, "HSE06, relaxed": 2.02}, "of_which_the_images'_correction_in_r²SCAN_eV": 0.12, "the_hole_as_it_relaxed_in_HSE06_directly,_with_that_method's_lengths_and_spins": {"atoms_with_at_least_0.1_of_the_hole's_spin": [{"atom": "O", "its_metals_(and_how_many_O_each_has)": "Zn at 1.90 Å (5 O), Zn at 2.10 Å (5 O), Zn at 2.15 Å (5 O), Ga at 2.17 Å (5 O)", "spin": 0.52}, {"atom": "O", "its_metals_(and_how_many_O_each_has)": "Zn at 1.92 Å (4 O), Zn at 1.92 Å (4 O), Zn at 1.99 Å (5 O)", "spin": 0.36, "from_the_first_Å": 2.33}], "from_the_chosen_site_Å": 0.24, "from_the_other_charges'_forms_Å": {"+2": 1.5}, "film's_change": {"furthest_move": "Zn by 0.72 Å", "move_over_0.5_Å": "1 Zn", "bonds_broken": "1 Zn–O", "bonds_made": "1 Zn–O"}, "formation_energy_eV": {"HSE06, relaxed": 2.02}}}], "between_the_charges'_forms_in_r²SCAN_Å": {"+2 and +1": 1.6}, "levels_from_the_conduction_edge_eV": {"(+2/0)": {"r²SCAN": -1.55, "HSE06": -1.79, "DD-PBE0": -2.33, "HISS": -2.22, "HSE06, relaxed": -1.8}, "(+2/+1)": {"r²SCAN": -1.68, "HSE06": -1.5, "DD-PBE0": -1.96, "HISS": -1.77, "HSE06, relaxed": -1.58}, "(+1/0)": {"r²SCAN": -1.42, "HSE06": -2.09, "DD-PBE0": -2.7, "HISS": -2.67, "HSE06, relaxed": -2.02}}, "those_levels_over_the_valence_edge_eV": {"(+2/0)": {"r²SCAN": -0.21, "HSE06": 0.76, "DD-PBE0": 1.49, "HISS": 1.24, "HSE06, relaxed": 0.8}, "(+2/+1)": {"r²SCAN": -0.34, "HSE06": 1.06, "DD-PBE0": 1.86, "HISS": 1.69, "HSE06, relaxed": 1.02}, "(+1/0)": {"r²SCAN": -0.09, "HSE06": 0.47, "DD-PBE0": 1.12, "HISS": 0.79, "HSE06, relaxed": 0.58}}, "correlation_energy_U,_the_second_electron's_level_less_the_first's_eV": {"r²SCAN": 0.25, "HSE06": -0.59, "DD-PBE0": -0.74, "HISS": -0.9, "HSE06, relaxed": -0.44}, "notes": ["In r²SCAN the level (+2/0) is under the valence edge, so that charge's holes would rather be in the band.", "In r²SCAN the level (+2/+1) is under the valence edge, so that charge's holes would rather be in the band.", "In r²SCAN the level (+1/0) is under the valence edge, so that charge's holes would rather be in the band."], "note_on_the_runs": "A run of rough relaxations has up to four, with the time of all and the steps of the longest.", "run_times": ["rough r²SCAN relaxations of a search, in our DFT code, 32 runs (162 atoms): 56 to 2,571 s each on 4 vCPUs (AMD EPYC, Intel Xeon).", "relaxations with a learned potential, and not DFT (162 atoms): 5 s on one shared H100.", "r²SCAN relaxation and single point, in our DFT code, 5 runs (162 atoms): 172 to 309 s each on 8 vCPUs (AMD EPYC, Intel Xeon).", "single points in HSE06, DD-PBE0, HISS, with the search for lower states, in our DFT code, 3 runs (162 atoms): 39 to 118 s each on one H100.", "HSE06 relaxation and single point, in our DFT code, 4 runs (162 atoms): 25 to 66 s each on one H100.", "r²SCAN force constants by finite differences, in our DFT code, 2 runs (162 atoms): 187 to 344 s each on 8 vCPUs (AMD EPYC).", "single points in r²SCAN, HSE06, DD-PBE0, HISS, with the search for lower states, in our DFT code (162 atoms): 129 s on one H100.", "single points in HSE06, with the search for lower states, in our DFT code (162 atoms): 43 s on one H100."]}